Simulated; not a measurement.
{"material": "amorphous Hf₅₂Ta₃₈Sr₁₀ oxide", "family": "amorphous high-κ oxides", "design": {"base": "Hf", "second": "Sr", "second_percent": 10, "third": "Ta", "third_percent": 38, "fourth": null, "fourth_percent": 0, "nitrogen": 0}, "nominal_atomic_percent": {"Hf": 16.83, "O": 67.64, "Sr": 3.24, "Ta": 12.3}, "method": "One cell of this glass, which learned potentials quenched from the melt and DFT then relaxed. One cell's values scatter about the glass's. Springs kept the hot anions from pairing. So fast a quench leaves more disorder than a real glass has, and the composition may really crystallise or unmix. VASP then calculated the cells in r²SCAN+rVV10 at one k-point, without spin. A cell counts as relaxed if no force is over 0.15 eV/Å. A learned potential proposes how the ions follow a strain or a field, and directions in which it slides are pinned. That can leave one cell's modulus a fifth too high. The moduli are Voigt's averages, an upper bound. Neighbours are counted within 1.32 times the cation's usual distance to its three nearest anions, and their means are over the cations. The mean bond length averages each kind of bond's median. The formation energy is from the elements' crystals and molecules, whose runs had their own cutoff and k-meshes, with no correction. The electrons' responses are plain r²SCAN's. The spectrum is of independent electrons on a finer mesh, with the empty bands raised by HSE06's shift. Tauc's line is fitted where α is 30,000 to 200,000 per cm, and no gap is given where it ends well below the cells' lowest transitions. The index is at 633 nm, from ε∞ in a finite field, with that spectrum's dispersion.", "check_against_measurements": {"summary": "Against measurements on dense films and bulk glasses of oxides and oxynitrides, this method's mean error, and its root-mean-square error in a change, were: density 1% low and 5% (45 cases); Young's modulus 18% low and 21% (29 cases); index 1% high and 3% (34 cases); dielectric constant κ 3% low and 37% (76 cases); Tauc gap 13% low and 23% (31 cases, and 1 with no value). Over amorphous materials of all sorts, they were 1% high and 2% for 50 bond lengths, and 1% high and 13% for 53 coordination numbers. No formation energy or thermal conductivity was compared.", "properties": {"density": {"bar": "met", "least_change_taken_as_resolved": "12%"}, "Young's modulus": {"bar": "missed, with an error in a change of 21% (23% among films), against a bar of 11% and 64% for predicting no change", "least_change_taken_as_resolved": "26%"}, "refractive index": {"bar": "missed, with an error in a change of 4.1% among films, against a bar of 3.5% and 19% for predicting no change", "least_change_taken_as_resolved": "7%"}, "dielectric constant κ": {"bar": "missed, with an error in a change of 37% (45% among films), against a bar of 15% and 90% for predicting no change", "least_change_taken_as_resolved": "57%"}, "Tauc gap": {"bar": "missed, with an error in a change of 23%, against a bar of 9% and 39% for predicting no change", "least_change_taken_as_resolved": "26%"}, "mean bond length": {"bar": "missed, with an error in a change of 2.7% among films, against a bar of 2% and 22% for predicting no change", "least_change_taken_as_resolved": "4%"}, "mean coordination number": {"bar": "missed, with an error in a change of 13% (15% among films), against a bar of 10% and 69% for predicting no change", "least_change_taken_as_resolved": "17%"}}}, "atoms_in_the_cell": {"Hf": 16, "O": 65, "Sr": 3, "Ta": 12}, "density_g_per_cm3": 8.433, "youngs_modulus_gpa": 133.117, "mean_coordination": 6.194, "mean_bond_length_angstrom": 2.125, "formation_energy_ev_per_atom": -3.434, "bulk_modulus_gpa": 107.561, "shear_modulus_gpa": 51.447, "failures": [], "structure_from_the_learned_potential": {"cubic_cell_side_angstrom": 10.835, "positions_angstrom": {"Hf": [[8.97, 8.248, 10.584], [6.087, 9.81, 10.579], [7.425, 1.964, 1.983], [9.0, 0.727, 10.215], [3.895, 5.16, 10.74], [9.285, 1.705, 4.841], [6.928, 5.902, 0.756], [3.995, 8.268, 8.264], [10.819, 2.88, 7.592], [1.402, 10.316, 7.993], [3.865, 5.714, 3.407], [3.955, 2.583, 2.133], [3.827, 2.004, 9.818], [1.741, 1.102, 4.809], [9.875, 6.232, 7.439], [1.612, 0.026, 0.236]], "O": [[7.042, 7.796, 0.039], [6.036, 0.754, 6.379], [2.646, 6.792, 0.609], [3.295, 6.403, 9.125], [10.486, 2.363, 9.559], [2.088, 5.319, 4.167], [5.445, 5.922, 4.843], [4.983, 6.239, 1.61], [8.625, 0.695, 3.044], [9.421, 7.371, 8.887], [3.007, 9.593, 7.08], [4.77, 0.399, 10.324], [3.588, 7.717, 3.261], [10.002, 7.281, 5.515], [8.46, 4.939, 10.65], [2.715, 1.613, 0.802], [6.053, 8.643, 5.253], [0.206, 3.633, 1.485], [5.525, 7.09, 7.56], [2.588, 9.491, 1.241], [1.106, 4.329, 6.863], [3.601, 1.559, 5.549], [8.767, 6.944, 1.667], [7.203, 0.598, 0.531], [3.864, 4.116, 6.652], [4.904, 3.92, 3.551], [4.512, 8.407, 10.318], [7.89, 1.23, 8.554], [3.106, 6.827, 6.658], [7.001, 4.243, 2.113], [2.356, 2.47, 3.398], [6.395, 3.545, 5.817], [0.541, 5.343, 10.48], [0.119, 8.023, 0.228], [2.966, 3.976, 9.261], [10.792, 10.586, 9.76], [5.787, 5.324, 10.083], [7.94, 5.944, 6.836], [5.145, 2.429, 8.285], [0.443, 0.335, 1.848], [8.693, 8.892, 3.962], [8.021, 9.799, 9.505], [8.857, 2.46, 0.576], [9.143, 9.873, 1.013], [2.482, 10.328, 4.186], [0.127, 9.304, 6.792], [2.886, 4.473, 1.904], [10.557, 10.772, 4.551], [4.694, 3.264, 0.388], [5.406, 9.361, 1.718], [5.557, 1.498, 2.644], [9.77, 4.493, 8.508], [5.687, 9.689, 8.365], [8.576, 0.181, 6.095], [10.502, 5.399, 3.386], [7.99, 8.788, 6.908], [0.984, 6.497, 8.172], [7.828, 6.045, 4.127], [2.034, 8.826, 9.328], [0.033, 8.335, 3.008], [2.262, 0.87, 9.209], [9.241, 2.799, 6.501], [0.925, 1.202, 6.77], [7.96, 2.923, 3.93], [0.139, 2.681, 4.271]], "Sr": [[7.253, 4.1, 8.363], [4.929, 10.36, 4.156], [1.836, 8.147, 5.022]], "Ta": [[6.505, 7.074, 6.031], [3.934, 8.243, 1.396], [10.018, 10.079, 2.668], [10.071, 3.977, 10.625], [9.478, 6.942, 3.407], [1.079, 4.009, 3.101], [7.153, 10.6, 7.544], [2.647, 5.265, 7.569], [1.313, 7.086, 10.055], [4.929, 2.513, 6.444], [9.406, 9.262, 5.728], [6.734, 4.435, 4.051]]}}, "structure_relaxed_by_dft": {"cubic_cell_side_angstrom": 10.762, "positions_angstrom": {"Hf": [[8.95, 8.207, 10.443], [6.066, 9.737, 10.521], [7.353, 1.982, 1.967], [8.932, 0.742, 10.126], [3.861, 5.132, 10.699], [9.208, 1.69, 4.822], [6.887, 5.887, 0.763], [4.003, 8.217, 8.218], [0.003, 2.863, 7.539], [1.37, 10.243, 7.921], [3.853, 5.674, 3.443], [3.923, 2.526, 2.111], [3.77, 1.976, 9.739], [1.707, 1.077, 4.748], [9.908, 6.124, 7.331], [1.624, 10.688, 0.178]], "O": [[7.013, 7.752, 10.75], [5.985, 0.766, 6.337], [2.626, 6.761, 0.67], [3.257, 6.39, 9.108], [10.418, 2.31, 9.487], [2.058, 5.308, 4.172], [5.434, 5.9, 4.847], [4.96, 6.185, 1.629], [8.548, 0.691, 3.019], [9.438, 7.278, 8.801], [2.987, 9.52, 7.031], [4.682, 0.333, 10.174], [3.63, 7.672, 3.306], [9.968, 7.194, 5.424], [8.376, 4.885, 10.581], [2.711, 1.529, 0.796], [5.907, 8.625, 5.405], [0.262, 3.585, 1.433], [5.552, 6.942, 7.628], [2.624, 9.444, 1.321], [0.971, 4.451, 6.805], [3.546, 1.509, 5.514], [8.737, 6.897, 1.578], [7.106, 0.667, 0.467], [3.738, 4.059, 6.565], [4.868, 3.865, 3.573], [4.503, 8.318, 10.284], [7.813, 1.249, 8.475], [3.177, 6.796, 6.631], [6.945, 4.196, 2.097], [2.337, 2.434, 3.364], [6.353, 3.554, 5.822], [0.498, 5.386, 10.442], [0.162, 8.106, 0.269], [2.896, 3.972, 9.184], [10.673, 10.457, 9.622], [5.736, 5.289, 10.031], [7.959, 5.871, 6.77], [5.086, 2.456, 8.228], [0.408, 0.322, 1.741], [8.59, 8.813, 3.891], [7.965, 9.743, 9.379], [8.825, 2.452, 0.601], [8.992, 9.836, 0.964], [2.429, 10.229, 4.12], [0.155, 9.198, 6.708], [2.874, 4.442, 1.916], [10.465, 10.683, 4.499], [4.648, 3.229, 0.376], [5.445, 9.298, 1.735], [5.51, 1.459, 2.647], [9.728, 4.448, 8.498], [5.654, 9.568, 8.293], [8.521, 0.149, 6.063], [10.412, 5.324, 3.309], [7.957, 8.661, 6.835], [1.033, 6.567, 8.117], [7.769, 6.043, 4.06], [2.077, 8.883, 9.361], [0.027, 8.292, 2.977], [2.172, 0.927, 9.11], [9.178, 2.796, 6.475], [0.89, 1.194, 6.699], [7.877, 2.883, 3.928], [0.125, 2.663, 4.242]], "Sr": [[7.19, 4.073, 8.319], [4.872, 10.271, 4.144], [1.842, 8.07, 4.99]], "Ta": [[6.493, 7.042, 6.079], [3.956, 8.183, 1.425], [9.912, 10.023, 2.599], [9.995, 3.934, 10.545], [9.423, 6.888, 3.338], [1.094, 3.982, 3.067], [7.112, 10.51, 7.48], [2.612, 5.258, 7.54], [1.309, 7.079, 10.031], [4.878, 2.494, 6.385], [9.362, 9.166, 5.644], [6.692, 4.417, 4.048]]}}, "run_times": ["melt and quench on the learned potential PET-MAD-S 1.6 (with VASP's single points, to correct its pressure), 6 runs (96 to 99 atoms): 6,117 to 9,545 s each on 4 vCPUs (AMD EPYC).", "r²SCAN+rVV10 relaxation in VASP, 6 runs (96 to 99 atoms): 491 to 3,082 s each on 16 vCPUs (AMD EPYC, Intel Xeon).", "r²SCAN response to a field in VASP, 4 runs (96 to 99 atoms): 938 to 2,669 s each on 16 vCPUs (AMD EPYC, Intel Xeon).", "r²SCAN+rVV10 force constants in VASP, 4 runs (96 to 99 atoms): 592 to 1,212 s each on 16 vCPUs (AMD EPYC, Intel Xeon).", "r²SCAN+rVV10 elastic constants in VASP, 5 runs (96 to 99 atoms): 1,039 to 1,866 s each on 16 vCPUs (AMD EPYC).", "HSE06 levels in VASP, 4 runs (96 to 99 atoms): 264 to 389 s each on 16 vCPUs (AMD EPYC).", "r²SCAN optical spectrum in VASP, 4 runs (96 to 99 atoms): 668 to 1,551 s each on 16 vCPUs (AMD EPYC, Intel Xeon).", "r²SCAN response to a field in VASP (again, by damped steps, as the Born charges had missed their sum rule) (99 atoms): 2,229 s on 16 vCPUs (Intel Xeon).", "r²SCAN+rVV10 elastic constants in VASP, with no result: 2,157 s on 16 vCPUs (AMD EPYC)."]}